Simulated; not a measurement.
{"material": "amorphous SiO₂/largely crystalline HfO₂ with an oxide layer of 50% Ce and 50% Y", "family": "dipole layers between amorphous silica and largely crystalline hafnia", "design": {"dopant": "Y", "codopant": "Ce", "share": 50}, "added_cations_1e14_per_cm2": {"Ce": 3.63, "Y": 3.63}, "method": "Learned potentials made this structure. NEP89 quenched the two films, and PET-MAD relaxed them, and then, with every mass set to 25 u, melted the middle of the stack at 5000 K, held it at 3200 K for 4.5 ps, cooled it to 1400 K in 9 ps and then to 100 K, and relaxed it. r²SCAN at 500 eV (PAW, Γ point, dipole correction) then relaxed it for up to 12 steps, towards 0.12 eV/Å. Atoms tagged 0 stayed where the potentials put them, and those tagged 2 moved as one body. The undoped stacks' and crystalline oxides' values were calculated beforehand in the DFT code, with the same PAW files. A threshold shift is the vacuum step of a blank, which is the same stack with a layer of HfO₂, less this stack's.", "check_against_measurements": "This method missed its check: for six elements, differences between mean shifts were 0.32 V off, where 0.25 was allowed and predicting no change gives 0.44. That supports a large change's direction, and not its size. The other quantities are unchecked. No measured shift was compared for Ce. Measured with Y alone, in other stacks: −0.14 V for 0.1 nm of its oxide, and −0.22 V for 0.7 nm (Zheng et al., IEEE Transactions on Electron Devices, 2022).", "limits": "There is no silicon channel, gate metal or fixed charge, and the layer was put at the interface by hand. The potentials have no explicit long-range electrostatics. PET-MAD's energies favour large dipoles more than r²SCAN's do, so it probably exaggerates differences between layers. The slab's free faces can set its gap. The melt's height is fixed by an assumed volume for each oxide, which the added thickness mostly repeats.", "note": "This is one small glass. Its step scatters from glass to glass by 0.6 to 1.2 V, depending on the layer, so only the mean of many is a prediction. A state's shares are as the DFT code divides it among the atoms, and another division would give other shares.", "zero_of_the_shifts": "The blank only adds HfO₂ to HfO₂, which should shift nothing, yet its vacuum step lies 0.26 ± 0.05 V from that of the stack with no layer, for an unknown cause. So the zero of these shifts is unsure by about that much, and those from the blank were mostly more negative than the measured ones.", "threshold_shift_of_all_cells_V": {"mean": -0.413, "standard_error": 0.062, "cells": 125, "mean_from_the_stack_with_no_layer": -0.145}, "r2SCAN": {"vacuum_step_hafnia_less_silica_eV": -0.659, "slab_gap_eV": 1.286, "highest_filled_state_shares": {"O": 0.94, "Si": 0.0, "Hf": 0.03, "Y": 0.01, "Ce": 0.02}, "lowest_empty_state_shares": {"O": 0.03, "Si": 0.0, "Hf": 0.0, "Y": 0.0, "Ce": 0.96}, "threshold_shift_V": -0.617, "largest_force_left_eV_per_angstrom": 0.117, "dopants": {"Ce": {"effective_coordination_number": 5.64, "oxygen_bond_angstrom": 2.263, "share_of_its_oxygens_on_Si": 0.18, "share_of_its_oxygens_on_Hf": 0.77}, "Y": {"effective_coordination_number": 5.06, "oxygen_bond_angstrom": 2.249, "share_of_its_oxygens_on_Si": 0.47, "share_of_its_oxygens_on_Hf": 0.63}}, "Si_O_Si_bridges": 42, "oxygens_on_one_Si": 12, "O_O_bonds": 0}, "structure_from_the_learned_potentials": {"cell_angstrom": [10.5, 10.5, 29.0], "elements": "O O O O O O Si O Si Si Si O O O O O Si Si Si O O O O O O Si Si Si O O O Si O O O O Si O O O O Si O O O O Si Si O O Si Si O O Si O O O O O Si Si Si Si O O O Si O O O Si O O Hf O O Hf Hf Hf O O O Hf O O O O Hf O O O Hf O O Hf O O O O Hf O Hf O O Hf O O O O O O Hf Hf Hf O Hf Hf O O O Hf Hf O Hf O O O Hf O Hf O O O O O O O O Hf Hf O O Hf Y O O O O O O O Ce O O Y O O Y O Ce O Ce Y O Ce", "tags": "0100011001001011101011011001110111101000011011110111000011000001101010102222111211211221221221212221112212222111221111111222111212112121212222111111111111111111111111", "positions_angstrom": [[2.609, 7.785, 8.064], [7.75, 4.271, 11.009], [5.663, 5.964, 8.281], [4.306, 8.141, 6.116], [8.296, 1.01, 5.952], [5.995, 6.045, 11.372], [8.361, 0.084, 10.914], [8.242, 5.737, 7.276], [5.286, 4.387, 8.214], [8.85, 3.101, 11.192], [10.488, 8.053, 6.23], [6.395, 3.799, 7.205], [3.514, 10.385, 12.234], [2.153, 3.563, 5.496], [5.114, 4.034, 9.798], [1.404, 9.742, 9.146], [1.839, 5.831, 10.782], [8.825, 5.439, 5.789], [1.292, 8.167, 8.858], [3.838, 4.085, 7.552], [5.084, 0.81, 10.284], [3.435, 6.006, 10.601], [0.274, 1.742, 5.785], [8.093, 1.646, 11.283], [8.515, 9.483, 12.145], [6.728, 1.001, 6.282], [0.624, 3.317, 6.03], [4.246, 8.599, 16.715], [7.8, 6.686, 9.592], [9.934, 0.043, 10.465], [6.477, 1.127, 7.91], [5.911, 0.143, 9.078], [9.8, 3.322, 12.482], [6.171, 10.236, 12.454], [4.996, 1.953, 12.768], [6.797, 8.0, 7.3], [0.638, 3.344, 9.156], [1.538, 8.068, 5.712], [9.853, 0.628, 7.98], [2.889, 5.972, 6.04], [6.051, 10.086, 5.858], [4.732, 5.097, 11.006], [1.263, 1.84, 9.36], [4.785, 4.361, 5.136], [2.507, 2.706, 13.468], [1.427, 4.528, 9.91], [4.895, 0.572, 11.902], [0.38, 0.484, 9.229], [9.567, 6.902, 5.492], [9.662, 3.186, 9.779], [7.25, 9.391, 13.309], [7.589, 5.9, 11.024], [9.976, 4.324, 5.46], [4.895, 9.647, 8.18], [7.15, 6.618, 8.093], [6.222, 2.207, 5.298], [4.322, 9.139, 15.232], [1.14, 7.272, 10.227], [7.487, 4.775, 5.026], [0.604, 3.731, 7.584], [3.409, 4.463, 6.018], [5.507, 8.925, 6.862], [6.265, 3.812, 5.585], [4.071, 3.127, 13.367], [5.082, 7.263, 17.158], [0.049, 7.833, 7.881], [6.828, 7.903, 13.61], [2.859, 7.511, 6.48], [8.633, 6.432, 12.13], [9.984, 9.557, 5.88], [7.29, 10.06, 9.792], [9.77, 0.587, 6.373], [8.812, 3.669, 21.96], [1.819, 8.92, 21.966], [7.062, 10.334, 22.445], [3.562, 1.274, 23.974], [0.081, 4.873, 20.394], [3.545, 1.031, 18.467], [1.69, 3.521, 19.79], [5.314, 2.421, 23.548], [2.735, 7.908, 16.9], [7.716, 7.498, 16.327], [3.568, 8.965, 23.925], [1.127, 0.983, 16.758], [1.377, 5.639, 15.475], [1.815, 6.198, 22.157], [7.065, 6.524, 23.969], [1.713, 8.412, 13.578], [7.064, 5.083, 22.443], [1.815, 3.67, 21.962], [3.605, 7.786, 19.747], [5.317, 3.667, 21.961], [3.563, 10.333, 22.448], [6.706, 7.547, 19.382], [8.814, 8.918, 21.963], [9.02, 2.714, 16.118], [0.065, 6.524, 23.971], [5.312, 0.946, 22.159], [7.064, 1.275, 23.969], [6.933, 10.216, 20.33], [10.478, 5.421, 17.108], [3.571, 2.39, 20.018], [8.813, 2.421, 23.544], [3.565, 3.716, 23.919], [3.563, 4.842, 20.232], [1.816, 7.669, 23.549], [1.814, 0.948, 22.158], [0.063, 1.276, 23.972], [3.566, 6.522, 23.97], [0.678, 7.471, 19.582], [4.686, 9.693, 17.916], [7.149, 2.284, 15.825], [0.064, 10.335, 22.447], [3.564, 5.083, 22.443], [6.83, 6.347, 17.698], [10.433, 7.404, 16.931], [5.318, 3.512, 19.782], [1.293, 7.687, 15.396], [6.992, 4.835, 20.356], [1.871, 2.278, 18.187], [7.423, 2.488, 19.5], [5.315, 7.67, 23.545], [1.814, 2.421, 23.547], [0.063, 8.966, 23.922], [5.362, 8.955, 19.817], [3.65, 10.279, 20.279], [8.756, 5.899, 18.514], [8.814, 0.945, 22.157], [1.893, 9.007, 19.847], [5.312, 8.918, 21.96], [5.701, 3.426, 16.4], [0.353, 2.296, 15.304], [5.315, 6.195, 22.154], [1.583, 4.922, 18.213], [7.062, 8.967, 23.919], [5.329, 4.806, 18.142], [7.064, 3.718, 23.921], [9.504, 0.974, 17.168], [0.061, 3.717, 23.918], [0.064, 5.085, 22.444], [8.815, 7.67, 23.548], [8.815, 6.197, 22.157], [0.017, 9.988, 20.377], [8.812, 4.04, 19.767], [10.428, 7.85, 12.377], [4.234, 4.363, 12.341], [9.448, 3.681, 17.766], [7.901, 10.111, 14.612], [5.115, 2.273, 18.005], [3.028, 0.975, 16.223], [1.828, 10.234, 18.305], [8.735, 9.259, 18.4], [0.813, 4.041, 13.861], [9.514, 4.614, 15.314], [0.79, 9.784, 15.655], [3.426, 6.14, 18.402], [1.18, 5.788, 12.252], [10.25, 2.388, 19.927], [2.847, 10.294, 14.231], [6.882, 5.026, 16.081], [9.174, 7.796, 19.85], [9.803, 7.601, 14.414], [9.024, 9.206, 16.192], [7.935, 6.308, 14.44], [4.547, 3.585, 14.842], [8.846, 0.816, 19.478]]}, "structure_after_r2SCAN": {"cell_angstrom": [10.5, 10.5, 29.0], "elements": "O O O O O O Si O Si Si Si O O O O O Si Si Si O O O O O O Si Si Si O O O Si O O O O Si O O O O Si O O O O Si Si O O Si Si O O Si O O O O O Si Si Si Si O O O Si O O O Si O O Hf O O Hf Hf Hf O O O Hf O O O O Hf O O O Hf O O Hf O O O O Hf O Hf O O Hf O O O O O O Hf Hf Hf O Hf Hf O O O Hf Hf O Hf O O O Hf O Hf O O O O O O O O Hf Hf O O Hf Y O O O O O O O Ce O O Y O O Y O Ce O Ce Y O Ce", "tags": "0100011001001011101011011001110111101000011011110111000011000001101010102222111211211221221221212221112212222111221111111222111212112121212222111111111111111111111111", "positions_angstrom": [[2.609, 7.785, 8.064], [7.548, 4.288, 10.822], [5.663, 5.964, 8.281], [4.306, 8.141, 6.116], [8.296, 1.01, 5.952], [5.843, 6.107, 11.278], [8.238, 0.105, 10.852], [8.242, 5.737, 7.276], [5.286, 4.387, 8.214], [8.664, 3.142, 11.034], [10.488, 8.053, 6.23], [6.395, 3.799, 7.205], [3.223, 10.484, 12.037], [2.153, 3.563, 5.496], [5.001, 4.058, 9.787], [1.378, 9.764, 9.15], [1.695, 5.872, 10.777], [8.825, 5.439, 5.789], [1.287, 8.189, 8.852], [3.838, 4.085, 7.552], [4.947, 0.916, 10.172], [3.283, 6.061, 10.536], [0.274, 1.742, 5.785], [7.953, 1.671, 11.138], [8.28, 9.543, 12.108], [6.728, 1.001, 6.282], [0.624, 3.317, 6.03], [3.805, 8.709, 16.552], [7.776, 6.739, 9.587], [9.828, -0.016, 10.453], [6.477, 1.127, 7.91], [5.836, 0.179, 9.059], [9.556, 3.404, 12.342], [5.884, 10.309, 12.305], [4.69, 2.019, 12.674], [6.797, 8.0, 7.3], [0.538, 3.358, 9.156], [1.538, 8.068, 5.712], [9.853, 0.628, 7.98], [2.889, 5.972, 6.04], [6.051, 10.086, 5.858], [4.577, 5.154, 10.941], [1.148, 1.865, 9.459], [4.785, 4.361, 5.136], [2.163, 2.823, 13.212], [1.286, 4.549, 9.936], [4.624, 0.661, 11.767], [0.327, 0.479, 9.264], [9.567, 6.902, 5.492], [9.511, 3.223, 9.646], [6.93, 9.465, 13.179], [7.428, 5.906, 10.959], [9.976, 4.324, 5.46], [4.895, 9.647, 8.18], [7.15, 6.618, 8.093], [6.222, 2.207, 5.298], [3.944, 9.241, 15.068], [1.03, 7.308, 10.205], [7.487, 4.775, 5.026], [0.604, 3.731, 7.584], [3.409, 4.463, 6.018], [5.507, 8.925, 6.862], [6.265, 3.812, 5.585], [3.74, 3.195, 13.229], [4.615, 7.361, 17.006], [0.049, 7.833, 7.881], [6.513, 7.974, 13.433], [2.859, 7.511, 6.48], [8.427, 6.381, 12.115], [9.984, 9.557, 5.88], [7.178, 10.035, 9.762], [9.77, 0.587, 6.373], [8.278, 3.77, 21.766], [1.285, 9.021, 21.773], [6.528, 10.434, 22.251], [3.028, 1.375, 23.78], [-0.448, 4.98, 20.196], [3.045, 1.128, 18.318], [1.173, 3.604, 19.61], [4.78, 2.522, 23.354], [2.289, 8.042, 16.723], [7.255, 7.562, 16.192], [3.033, 9.066, 23.731], [0.668, 1.061, 16.559], [0.946, 5.743, 15.374], [1.281, 6.299, 21.963], [6.531, 6.625, 23.775], [1.327, 8.526, 13.454], [6.529, 5.184, 22.25], [1.28, 3.771, 21.769], [3.093, 7.89, 19.541], [4.783, 3.768, 21.767], [3.029, 10.434, 22.255], [6.236, 7.651, 19.22], [8.279, 9.019, 21.769], [8.558, 2.801, 15.935], [-0.469, 6.625, 23.778], [4.778, 1.047, 21.966], [6.53, 1.376, 23.776], [6.408, 10.32, 20.133], [9.978, 5.517, 16.97], [3.053, 2.483, 19.858], [8.279, 2.522, 23.351], [3.031, 3.817, 23.725], [3.04, 4.944, 20.035], [1.282, 7.77, 23.355], [1.28, 1.049, 21.965], [-0.471, 1.377, 23.778], [3.032, 6.623, 23.776], [0.166, 7.565, 19.4], [4.218, 9.804, 17.747], [6.69, 2.344, 15.687], [-0.47, 10.436, 22.254], [3.03, 5.184, 22.249], [6.335, 6.414, 17.546], [9.971, 7.5, 16.797], [4.802, 3.611, 19.61], [0.839, 7.798, 15.271], [6.465, 4.961, 20.147], [1.371, 2.356, 18.005], [6.89, 2.604, 19.319], [4.781, 7.771, 23.351], [1.28, 2.522, 23.353], [-0.471, 9.067, 23.729], [4.855, 9.032, 19.642], [3.129, 10.373, 20.092], [8.264, 5.992, 18.344], [8.28, 1.046, 21.963], [1.378, 9.104, 19.664], [4.778, 9.019, 21.766], [5.253, 3.489, 16.276], [-0.085, 2.396, 15.12], [4.781, 6.296, 21.961], [1.079, 4.996, 18.041], [6.527, 9.068, 23.726], [4.814, 4.893, 17.952], [6.53, 3.818, 23.727], [9.037, 1.072, 16.977], [-0.473, 3.818, 23.724], [-0.47, 5.186, 22.251], [8.28, 7.771, 23.354], [8.281, 6.298, 21.964], [-0.512, 10.071, 20.175], [8.29, 4.139, 19.596], [10.109, 7.903, 12.255], [4.076, 4.462, 12.291], [8.937, 3.767, 17.59], [7.497, 10.233, 14.484], [4.62, 2.347, 17.858], [2.554, 1.055, 16.011], [1.336, 10.32, 18.115], [8.205, 9.376, 18.228], [0.485, 4.136, 13.787], [9.096, 4.703, 15.148], [0.295, 9.854, 15.504], [2.914, 6.226, 18.216], [1.009, 5.843, 12.233], [9.739, 2.49, 19.75], [2.487, 10.374, 14.024], [6.463, 5.073, 15.949], [8.656, 7.89, 19.68], [9.418, 7.676, 14.271], [8.567, 9.295, 16.07], [7.542, 6.369, 14.329], [4.085, 3.633, 14.743], [8.318, 0.918, 19.286]]}, "run_times": ["melt and quench of 2 cells with the learned potential PET-MAD, 64 runs (166 atoms): 2,122 to 6,489 s each on 4 vCPUs (AMD EPYC, Intel Xeon).", "r²SCAN relaxation, 128 runs (166 atoms): 437 to 18,633 s each on 16 vCPUs (AMD EPYC, Intel Xeon).", "HSE06 single point, 4 runs (166 atoms): 492 to 839 s each on 16 vCPUs (AMD EPYC)."]}